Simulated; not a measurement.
{"formula": "HfSe", "space_group": "P6_3/mmc", "property": "electric field gradients and quadrupole couplings", "method": {"name": "r²SCAN", "program": "dft", "known_error": "In our tests on 74 crystals, 83 quadrupole couplings of various elements lay typically 10% from the measured ones, and within 25% four times in five, though small ones can be far off."}, "notes": ["The gradients are for atoms at rest. Vzz is the tensor's principal value of largest size. A coupling is the size of eQVzz/h, for the isotope's tabulated quadrupole moment Q (Stone, IAEA, INDC(NDS)-0833, 2021).", "Spin–orbit coupling is left out, which can move the gradients at and beside Hf. In our tests it moved some heavy elements' by next to nothing, and Bi's in Bi₂Se₃ by over half."], "caution": "Some of these results are doubtful; see the notes after them.", "structure": {"cell": {"a": 3.45, "c": 7.449}, "sites": [["Hf", "2a", 0, 0, 0], ["Se", "2c", "1/3", "2/3", 0.25]], "relaxed_in": "r²SCAN", "starting_structure": "a calculated one from the Open Quantum Materials Database"}, "values": {"sites": {"Hf": {"Vzz_1e21_V_per_m2": 2.91, "asymmetry": 0.0, "Vzz_axis": "along c", "isotope": "177Hf", "quadrupole_coupling_size_MHz": 237, "highest_NQR_line_MHz": 50.8}, "Se": {"Vzz_1e21_V_per_m2": 9.89, "asymmetry": 0.0}}}, "ground_state": {"method": "r²SCAN", "program": "dft", "energy_above_hull_meV_per_atom": 135, "magnetic_order": "none"}, "notes_on_the_results": {"notes": ["At Se, a coarser mesh of k-points may change the gradient by up to a quarter, or by 0.04 × 10²¹ V/m² where it is small.", "The remaining notes are on the crystal's structure and ground state.", "The crystal lies 135 meV per atom above another structure of this formula, one built by analogy with a form of ZrSe, in space group P-6m2."]}, "run_times": {"this_property": ["r²SCAN single point with electric field gradients (4 atoms, 15,360 k-points): 16 s on 16 vCPUs (AMD EPYC).", "r²SCAN single point with electric field gradients (4 atoms, 6,336 k-points): 30 s on 4 vCPUs (AMD EPYC).", "Together these used 6.3 vCPU-minutes."]}}